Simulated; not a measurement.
{"material": "amorphous Hf₅₁Si₄₉ oxynitride with 20% N", "family": "amorphous high-κ oxides", "design": {"base": "Hf", "second": "Si", "second_percent": 49, "third": null, "third_percent": 0, "fourth": null, "fourth_percent": 0, "nitrogen": 20}, "nominal_atomic_percent": {"Hf": 18.1, "N": 12.9, "O": 51.61, "Si": 17.39}, "method": "One cell of this glass, which learned potentials quenched from the melt and DFT then relaxed. One cell's values scatter about the glass's. Springs kept the hot anions from pairing. So fast a quench leaves more disorder than a real glass has, and the composition may really crystallise or unmix. VASP then calculated the cells in r²SCAN+rVV10 at one k-point, without spin. A cell counts as relaxed if no force is over 0.15 eV/Å. A learned potential proposes how the ions follow a strain or a field, and directions in which it slides are pinned. That can leave one cell's modulus a fifth too high. The moduli are Voigt's averages, an upper bound. Neighbours are counted within 1.32 times the cation's usual distance to its three nearest anions, and their means are over the cations. The mean bond length averages each kind of bond's median. The formation energy is from the elements' crystals and molecules, whose runs had their own cutoff and k-meshes, with no correction. The electrons' responses are plain r²SCAN's. The spectrum is of independent electrons on a finer mesh, with the empty bands raised by HSE06's shift. Tauc's line is fitted where α is 30,000 to 200,000 per cm, and no gap is given where it ends well below the cells' lowest transitions. The index is at 633 nm, from ε∞ in a finite field, with that spectrum's dispersion.", "check_against_measurements": {"summary": "Against measurements on dense films and bulk glasses of oxides and oxynitrides, this method's mean error, and its root-mean-square error in a change, were: density 1% low and 5% (45 cases); Young's modulus 18% low and 21% (29 cases); index 1% high and 3% (34 cases); dielectric constant κ 3% low and 37% (76 cases); Tauc gap 13% low and 23% (31 cases, and 1 with no value). Over amorphous materials of all sorts, they were 1% high and 2% for 50 bond lengths, and 1% high and 13% for 53 coordination numbers. No formation energy or thermal conductivity was compared.", "properties": {"density": {"bar": "met", "least_change_taken_as_resolved": "12%"}, "Young's modulus": {"bar": "missed, with an error in a change of 21% (23% among films), against a bar of 11% and 64% for predicting no change", "least_change_taken_as_resolved": "26%"}, "refractive index": {"bar": "missed, with an error in a change of 4.1% among films, against a bar of 3.5% and 19% for predicting no change", "least_change_taken_as_resolved": "7%"}, "dielectric constant κ": {"bar": "missed, with an error in a change of 37% (45% among films), against a bar of 15% and 90% for predicting no change", "least_change_taken_as_resolved": "57%"}, "Tauc gap": {"bar": "missed, with an error in a change of 23%, against a bar of 9% and 39% for predicting no change", "least_change_taken_as_resolved": "26%"}, "mean bond length": {"bar": "missed, with an error in a change of 2.7% among films, against a bar of 2% and 22% for predicting no change", "least_change_taken_as_resolved": "4%"}, "mean coordination number": {"bar": "missed, with an error in a change of 13% (15% among films), against a bar of 10% and 69% for predicting no change", "least_change_taken_as_resolved": "17%"}}}, "atoms_in_the_cell": {"Hf": 17, "N": 12, "O": 50, "Si": 17}, "density_g_per_cm3": 6.036, "youngs_modulus_gpa": 132.735, "mean_coordination": 5.0, "mean_bond_length_angstrom": 1.943, "formation_energy_ev_per_atom": -2.893, "bulk_modulus_gpa": 103.204, "shear_modulus_gpa": 51.622, "failures": [], "structure_from_the_learned_potential": {"cubic_cell_side_angstrom": 10.726, "positions_angstrom": {"Hf": [[4.596, 2.337, 1.79], [3.562, 6.39, 5.51], [6.576, 1.068, 4.044], [0.826, 4.828, 4.82], [10.172, 5.214, 0.997], [5.52, 4.235, 9.643], [9.012, 5.199, 7.953], [7.301, 2.118, 7.858], [7.989, 2.156, 0.95], [6.198, 8.523, 4.258], [9.555, 9.836, 3.734], [8.738, 3.257, 5.049], [1.778, 4.663, 8.453], [2.004, 8.057, 0.206], [10.168, 2.233, 9.509], [0.991, 1.669, 3.752], [7.413, 6.515, 10.586]], "N": [[10.128, 5.973, 3.357], [7.594, 4.791, 4.315], [0.372, 0.116, 2.353], [4.806, 2.178, 3.813], [3.854, 0.651, 0.898], [5.644, 5.774, 0.388], [2.619, 9.127, 1.861], [3.895, 8.118, 9.823], [8.154, 2.547, 9.65], [5.333, 9.168, 2.348], [10.303, 0.678, 5.025], [1.151, 1.234, 10.462]], "O": [[9.908, 9.681, 7.223], [10.566, 4.12, 8.735], [3.634, 4.366, 1.622], [0.823, 6.863, 1.421], [6.269, 0.875, 1.8], [0.897, 8.563, 3.688], [7.219, 0.162, 7.767], [5.537, 2.788, 8.33], [0.604, 9.382, 10.699], [7.388, 1.843, 5.659], [10.039, 4.705, 6.103], [9.41, 0.679, 0.322], [3.855, 5.332, 8.837], [9.369, 5.978, 10.094], [2.36, 0.172, 4.022], [5.332, 5.399, 3.105], [6.073, 3.116, 0.65], [3.659, 6.915, 1.761], [9.694, 3.306, 0.941], [3.287, 2.851, 10.523], [2.191, 6.089, 4.145], [4.055, 8.023, 4.19], [3.347, 0.729, 8.842], [7.592, 10.042, 3.717], [7.503, 7.293, 3.52], [9.863, 1.505, 7.663], [8.029, 2.207, 3.134], [2.04, 2.783, 8.056], [10.5, 3.308, 3.939], [5.758, 10.106, 10.415], [2.276, 3.141, 4.745], [1.961, 2.638, 2.099], [7.118, 5.277, 8.988], [5.688, 6.57, 5.375], [1.811, 6.715, 9.202], [7.955, 3.831, 6.948], [9.191, 7.08, 7.41], [5.729, 10.265, 5.454], [9.587, 8.434, 2.225], [9.54, 8.371, 5.061], [2.008, 5.232, 6.583], [4.669, 4.334, 5.358], [8.223, 5.66, 1.671], [3.773, 1.806, 6.358], [7.404, 8.689, 6.371], [1.464, 0.454, 6.981], [6.76, 8.024, 9.581], [1.317, 4.556, 0.131], [3.462, 7.402, 7.167], [5.235, 9.286, 7.874]], "Si": [[2.856, 1.185, 10.331], [4.666, 5.657, 1.674], [3.89, 8.323, 2.577], [10.563, 0.371, 6.682], [3.385, 6.972, 8.706], [9.056, 8.443, 6.58], [6.377, 9.869, 6.914], [2.323, 3.63, 0.922], [5.257, 10.415, 1.18], [0.035, 7.466, 2.76], [3.872, 2.808, 5.066], [0.208, 0.108, 0.627], [5.971, 5.175, 4.577], [8.372, 5.961, 3.302], [2.679, 1.4, 7.502], [5.383, 8.871, 9.436], [1.676, 9.872, 2.994]]}}, "structure_relaxed_by_dft": {"cubic_cell_side_angstrom": 10.721, "positions_angstrom": {"Hf": [[4.57, 2.332, 1.789], [3.561, 6.373, 5.491], [6.573, 1.059, 4.039], [0.822, 4.83, 4.815], [10.173, 5.221, 0.982], [5.505, 4.226, 9.657], [8.99, 5.202, 7.938], [7.313, 2.123, 7.85], [7.977, 2.152, 0.955], [6.2, 8.504, 4.265], [9.543, 9.844, 3.729], [8.756, 3.221, 5.049], [1.775, 4.681, 8.436], [2.007, 8.049, 0.214], [10.172, 2.281, 9.534], [0.999, 1.679, 3.768], [7.415, 6.521, 10.564]], "N": [[10.117, 5.969, 3.354], [7.59, 4.756, 4.292], [0.378, 0.124, 2.365], [4.801, 2.175, 3.812], [3.855, 0.621, 0.897], [5.658, 5.776, 0.397], [2.613, 9.126, 1.87], [3.907, 8.121, 9.823], [8.159, 2.555, 9.651], [5.344, 9.145, 2.337], [10.254, 0.726, 5.026], [1.151, 1.237, 10.473]], "O": [[9.88, 9.71, 7.227], [10.56, 4.145, 8.703], [3.643, 4.366, 1.604], [0.82, 6.855, 1.417], [6.252, 0.875, 1.819], [0.892, 8.56, 3.694], [7.209, 0.165, 7.752], [5.55, 2.796, 8.331], [0.604, 9.375, 10.719], [7.378, 1.835, 5.652], [10.026, 4.703, 6.094], [9.396, 0.683, 0.346], [3.852, 5.323, 8.849], [9.372, 5.977, 10.075], [2.348, 0.167, 4.056], [5.286, 5.432, 3.134], [6.067, 3.105, 0.657], [3.64, 6.917, 1.734], [9.709, 3.302, 0.896], [3.318, 2.825, 10.533], [2.189, 6.073, 4.117], [4.066, 7.999, 4.178], [3.336, 0.702, 8.838], [7.582, 10.021, 3.713], [7.496, 7.272, 3.518], [9.838, 1.557, 7.664], [8.052, 2.186, 3.132], [2.051, 2.79, 8.085], [10.511, 3.315, 3.915], [5.782, 10.11, 10.405], [2.278, 3.133, 4.755], [2.019, 2.62, 2.109], [7.107, 5.266, 8.99], [5.698, 6.559, 5.395], [1.819, 6.713, 9.209], [7.942, 3.832, 6.926], [9.185, 7.089, 7.412], [5.719, 10.263, 5.437], [9.585, 8.434, 2.228], [9.543, 8.391, 5.064], [2.008, 5.229, 6.56], [4.663, 4.325, 5.369], [8.229, 5.652, 1.654], [3.771, 1.805, 6.371], [7.396, 8.689, 6.356], [1.436, 0.484, 6.981], [6.762, 8.021, 9.545], [1.314, 4.531, 0.119], [3.474, 7.376, 7.16], [5.219, 9.29, 7.858]], "Si": [[2.857, 1.157, 10.334], [4.663, 5.664, 1.676], [3.892, 8.318, 2.569], [10.527, 0.411, 6.683], [3.398, 6.973, 8.71], [9.05, 8.456, 6.585], [6.362, 9.87, 6.901], [2.331, 3.616, 0.911], [5.266, 10.395, 1.178], [0.036, 7.458, 2.767], [3.875, 2.801, 5.074], [0.2, 0.114, 0.638], [5.978, 5.166, 4.581], [8.365, 5.94, 3.292], [2.669, 1.4, 7.511], [5.388, 8.879, 9.423], [1.679, 9.87, 3.006]]}}, "run_times": ["melt and quench on the learned potential PET-MAD-S 1.6 (with VASP's single points, to correct its pressure), 6 runs (96 to 104 atoms): 5,054 to 6,719 s each on 4 vCPUs (AMD EPYC).", "r²SCAN+rVV10 relaxation in VASP, 6 runs (96 to 104 atoms): 227 to 620 s each on 16 vCPUs (AMD EPYC, Intel Xeon).", "r²SCAN response to a field in VASP, 4 runs (96 to 104 atoms): 728 to 1,705 s each on 16 vCPUs (AMD EPYC, Intel Xeon).", "r²SCAN+rVV10 force constants in VASP, 4 runs (96 to 104 atoms): 574 to 851 s each on 16 vCPUs (AMD EPYC).", "r²SCAN+rVV10 elastic constants in VASP, 6 runs (96 to 104 atoms): 923 to 1,306 s each on 16 vCPUs (AMD EPYC).", "HSE06 levels in VASP, 4 runs (96 to 104 atoms): 123 to 216 s each on 16 vCPUs (AMD EPYC, Intel Xeon).", "r²SCAN optical spectrum in VASP, 4 runs (96 to 104 atoms): 637 to 769 s each on 16 vCPUs (AMD EPYC)."]}